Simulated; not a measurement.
{"formula": "Ta2Fe5GaB2", "space_group": "P4/mbm", "property": "Bader charges", "method": {"name": "r²SCAN, with Bader's analysis of the density", "program": "our DFT code", "known_error": "In our tests on over 100 crystals, our DFT code's and VASP's mean charges of an element differed by 0.01 e in the median, and by about 0.3 e at most, in perchlorates, where our DFT code's match a calculation with all the electrons."}, "notes": ["Sites are numbered by element in the order of the structure's list, and are given only where an element's atoms differ by 0.05 e or more.", "A Bader charge is not an oxidation state: in a salt it's usually smaller, and in an alloy it also counts how the atoms share the space.", "Our own script averages the atoms' charges, and gives any maximum of the density on a bond between two like atoms of a non-metal or metalloid to those atoms.", "Electrons between the atoms, as in an electride, count as an atom's unless the density has a maximum there.", "The values leave out spin–orbit coupling.", "The remaining notes are on the crystal's structure and ground state.", "r²SCAN puts the magnetic metals Cr, Fe and Co too low in energy beside many of their compounds, so one that has been made can seem unstable, most of all where that element is among its competing phases.", "r²SCAN can give a metal moments that are too large, or that the real one lacks, and can choose the wrong order."], "caution": "The crystal's structure or ground state is in some doubt; see the notes after the results.", "structure": {"cell": {"a": 8.578, "c": 3.002}, "sites": [["Ta", "4g", 0.1773, 0.6773, 0], ["Fe", "2c", 0, 0.5, 0.5], ["Fe", "8j", 0.0656, 0.2201, 0.5], ["Ga", "2a", 0, 0, 0], ["B", "4g", 0.3798, 0.8798, 0]], "relaxed_in": "r²SCAN", "starting_structure": "a calculated one from the Alexandria database"}, "values": {"mean_charges_e": {"Ta": 1.32, "Fe": -0.19, "Ga": -0.07, "B": -0.8}, "charges_of_unlike_sites_e": {"Fe1": -0.16, "Fe2": -0.2}, "mean_basin_volumes_Å3": {"Ta": 12.8, "Fe": 11.1, "Ga": 12.8, "B": 8.3}}, "ground_state": {"method": "r²SCAN", "program": "our DFT code", "energy_above_hull_meV_per_atom": 148, "magnetic_order": "ferrimagnetic"}, "notes_on_the_results": {"notes": ["The remaining notes are on the crystal's structure and ground state.", "In its magnetic order, a distortion strains the crystal by up to 0.7% and shifts atoms by up to 0.03 Å, which is averaged out in the structure that is given."]}, "run_times": {"this_property": ["Our DFT code, r²SCAN single point with Bader charges (20 atoms, 400 k-points, spin-polarised): 2.7 min on 16 vCPUs (AMD EPYC)."]}}